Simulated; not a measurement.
{"property": "adsorption energy", "adsorbate": "MoCl5", "adsorbate_name": "molybdenum pentachloride", "adsorbate_formula": "Cl5Mo", "surface": "bare wurtzite ZnO(10-10)", "series": ["Adsorption of compounds of Mo on bare wurtzite ZnO(10-10), changing the ligands", "Adsorption of the compounds MCl5 on bare wurtzite ZnO(10-10), changing the central atom M", "Adsorption of MoCl5 on the bare nonpolar faces of hexagonal semiconductors, changing the compound", "Adsorption of MoCl5 on bare oxides, changing the oxide", "Adsorption of MoCl5 on wurtzite ZnO(10-10), changing how the surface is ended"], "definition": "The energy of the slab with one adsorbate, less those of the relaxed clean slab and the free adsorbate, so that a negative one means binding. It has no zero-point, thermal or spin–orbit term.", "method": "Plane-wave PAW DFT, with a dipole correction and Gaussian smearing of 0.01 eV, extrapolated to none. r²SCAN+rVV10 relaxed the slabs at a cutoff of 570 eV with the Γ point. rev-vdW-DF2, RPBE-D3, HSE06-D3 and ωB97M-V are self-consistent single points on those structures, at 510 eV (570 for ωB97M-V). D3 is the dftd3 library's, with zero damping for RPBE and Becke–Johnson damping for HSE06. The free adsorbate is in a box, at Γ. The DFT code's cutoffs are the middle of a smooth edge, and its single points have its search for lower electronic states. Its runs with the adsorbate are spin-polarised, with the total moment held.", "slab": "The slab was cut from the bulk crystal, with 4 bilayers, of which the lowest 2 are held. Its back is bare and relaxed. Its cell has 64 Zn and 64 O, and one adsorbate on one side, which is 0.75 per nm².", "search": "The learned potential PET-MAD with D3 and another learned potential proposed poses from 208 starts and 48 further moves. DFT took a few steps in 10 trials, and went on to relax 4. The search was for the whole molecule, and didn't look for its reactions, whose products may lie much lower. Starts were put in contact, so a barrier may lie between the gas and a structure here.", "known_errors": "Against 25 measured energies of small molecules on bare MgO, TiO₂ and ZnO, r²SCAN+rVV10 passed our check. It missed them by 0.12 eV on average (20% of their mean), always binding too strongly, and changes between like cases by 0.08 eV (23%). The other methods' errors in the energies were 9% in rev-vdW-DF2, 17% in RPBE-D3, 24% in HSE06-D3 and 19% in ωB97M-V. None of those adsorbates had Cl or Mo, so this case counts as unchecked. In 76 adsorptions of molecules on silicon and, less often, its oxide and nitride, mostly weak ones, the mean differences from our values corrected to CCSD(T) were 8% (0.05 eV) for r²SCAN+rVV10, 10% for rev-vdW-DF2, 12% for ωB97M-V, 15% for RPBE-D3 and 17% for HSE06-D3. In 70 random cases, two searches that were at least as thorough as this one differed by over 0.05 eV in five (by up to 1.2 eV, or about 50%), and in a sixth only one of them found a minimum with the molecule whole. So a lower structure is missed in a few per cent or more. In 25 cases, 1.3 to 2 times the area moved the energy by 0.02 eV on average (1%), and 0.19 at most. In 27 cases on nine crystalline faces, a slab half as thick again moved it by 0.01 eV on average (1%) and 0.08 at most, but on rutile TiO₂(110) the thickness moved it by up to 0.3 eV (12%).", "adsorption_energy_eV": {"r²SCAN+rVV10": -3.75, "rev-vdW-DF2": -3.19, "RPBE-D3": -3.38, "HSE06-D3": -3.82, "ωB97M-V": -3.91}, "agreement": "The 5 functionals agree on the sign. They span 0.72 eV, or 19% of r²SCAN+rVV10's value.", "in_r²SCAN+rVV10": {"geometry": {"about": "A bond here is a distance within 0.4 Å of the sum of two covalent radii, or 0.3 Å with H.", "binding": "Its Mo is bonded to 2 O of the surface; 4 of its Cl are each bonded to 1 Zn of the surface. Within the slab 1 Zn–O bond opened and 1 Zn–O bond formed.", "bonds_to_the_surface": {"adsorbate Mo (which had bonds to 5 Cl) to surface O (which had bonds to 3 Zn)": {"ang": [1.85, 2.13], "bond_index_ICOBI": [1.21, 0.6]}, "adsorbate Cl (which had bonds to 1 Mo) to surface Zn (which had bonds to 3 O)": {"ang": [2.24, 2.29, 2.29, 2.32], "bond_index_ICOBI": [0.31, 0.24, 0.26, 0.24]}}, "height_of_its_lowest_Mo_over_the_outermost_O_ang": 1.56, "its_most_changed_bonds_free_and_adsorbed_ang": {"Mo–Cl": [[2.235, 2.602], [2.306, 2.633], [2.222, 2.516], [2.307, 2.503]]}, "largest_move_in_the_slab_but_for_H_ang": {"Zn": 1.2}, "shortest_distance_to_its_periodic_images_ang": 6.41}, "parts_of_the_energy_eV": {"straining_the_slab": 4.69, "straining_the_adsorbate": 4.35, "between_its_periodic_images_without_the_slab": 0.0, "joining_the_two_in_those_shapes": -12.79}, "rVV10's_term_within_the_whole_eV": -0.66, "bader_charges_e": {"net_on_the_adsorbate's_atoms": -0.36, "at_its_closest_bonds_before_and_after": {"adsorbate Mo (which had bonds to 5 Cl)": [2.08, 2.22], "surface O (which had bonds to 3 Zn)": [-1.24, -1.05], "adsorbate Cl (which had bonds to 1 Mo)": [-0.46, -0.55], "surface Zn (which had bonds to 3 O)": [1.25, 1.28]}}, "dipole_of_the_free_adsorbate_debye": 0.6, "shift_of_the_vacuum_level_on_adsorption_eV": 0.64, "moments_muB": {"free_adsorbate": 1.0, "clean_slab": 0.0, "slab_with_the_adsorbate": 1.0, "of_which_on_the_adsorbate_by_hirshfeld": 0.93}, "vibrations": {"about": "Harmonic and unscaled. The slab is fixed but for atoms bonded to the adsorbate (unless 6.5 or more times as heavy as their partner), so some modes are partly the slab's. The zero-point change is with all of it fixed. The adsorbed list has only modes with over 12% of their kinetic energy on the adsorbate, so it may lack the Mo–O stretching against the surface, in which mostly the slab's lighter atom moves. Modes against the surface are rough, and those under 100 cm⁻¹ aren't listed.", "free_per_cm": [442, 415, 394, 383, 321, 184, 177, 175, 147, 123], "adsorbed_per_cm": [652, 381, 358, 328, 316, 297, 289, 278, 240, 232, 228, 219, 206, 188, 183, 177, 171, 165, 163, 150, 145, 132, 130, 121, 103, 101], "change_of_zero_point_energy_on_adsorption_eV": 0.04}, "other_relaxed_structures": [{"binding": "Its Mo is bonded to 1 O of the surface; 4 of its Cl are each bonded to 1 Zn of the surface. Within the slab 1 Zn–O bond opened and 1 Zn–O bond formed.", "closest_bonds": ["adsorbate Mo (which had bonds to 5 Cl) to surface O (which had bonds to 3 Zn), 1.76 Å", "adsorbate Cl (which had bonds to 1 Mo) to surface Zn (which had bonds to 3 O), 2.29 Å"], "energy_from_the_same_zero_eV": -3.71}], "structure": {"about": "In Å, from the slab's nearest atom, with z along the outward normal.", "cell_ang": [[12.903, 0.0, 0.0], [0.0, 10.392, 0.0], [0.0, 0.0, 30.0]], "adsorbate": ["Mo 1.12 0.01 1.48", "Cl 0.94 0.08 3.77", "Cl -0.62 -1.91 1.96", "Cl 2.82 1.80 1.90", "Cl 2.65 -1.89 2.09", "Cl -0.41 2.07 1.88"], "nearest_atoms_of_the_slab": ["O 0.00 0.00 0.00", "O 2.52 -0.16 -0.13", "Zn -0.38 -3.09 0.07", "Zn 2.79 -2.17 -0.17", "Zn -0.36 3.30 -0.06", "Zn 2.84 3.10 -0.02", "Zn 1.28 0.72 -1.37", "O -1.89 2.40 -1.00", "O 4.40 2.35 -1.00", "O 1.21 2.60 -1.06", "Zn 4.37 0.40 -0.80", "O -2.01 -2.88 -1.02", "Zn -1.89 0.44 -0.80", "O 1.22 -2.86 -1.02", "O 4.41 -2.79 -1.00", "O 2.86 4.98 -0.06", "Zn -3.55 -2.00 -0.36", "O -0.38 5.23 -0.16"]}}, "orbital_levels_from_the_vacuum_eV": {"about": "A thin slab's edges differ from a thick crystal's, and may be those of either face. An empty level within 1.2 eV of the vacuum is left out.", "r²SCAN+rVV10": {"clean_slab_over_the_whole_zone": {"highest_filled": -5.9, "lowest_empty": -4.64}, "free_adsorbate": {"highest_filled": -6.44, "lowest_empty": -5.95}, "with_the_adsorbate_on_the_mesh": {"highest_filled": -6.56, "lowest_empty": -6.0, "shares_of_those_on_the_adsorbate": [0.0, 0.75]}}, "HSE06": {"clean_slab_over_the_whole_zone": {"highest_filled": -6.7, "lowest_empty": -4.16}, "free_adsorbate": {"highest_filled": -7.36, "lowest_empty": -5.7}, "with_the_adsorbate_on_the_mesh": {"highest_filled": -7.41, "lowest_empty": -5.69, "shares_of_those_on_the_adsorbate": [0.0, 0.77]}}}, "runs_below": "They are those on the slab with its adsorbate, and any that ran out of memory. The references' had like inputs, and are left out with their warnings. The first steps were stopped after six on purpose, which the DFT code can call a failure.", "run_times": ["relaxations with a learned potential, and not DFT (134 atoms): 25 s on one shared H100.", "search for poses with the learned potential PET-MAD-S 1.6.0 and D3 (134 atoms): 1,307 s on 16 vCPUs (AMD EPYC).", "r²SCAN+rVV10 first steps from several poses in the DFT code, 3 runs (134 atoms): 411 to 1,117 s each on 8 vCPUs (AMD EPYC, Intel Xeon).", "r²SCAN+rVV10 relaxation, 3 runs (134 atoms): 284 to 464 s each on 8 vCPUs (Intel Xeon).", "run in the DFT code that needed more memory: 313 s on 8 vCPUs (Intel Xeon).", "r²SCAN+rVV10 forces at displaced structures, for vibrations, in the DFT code (134 atoms): 3,634 s on 16 vCPUs (AMD EPYC).", "r²SCAN+rVV10 single point, 2 runs (134 atoms): 252 to 916 s each on 8 vCPUs (AMD EPYC, Intel Xeon).", "rev-vdW-DF2 and RPBE single points (134 atoms): 181 s on 8 vCPUs (AMD EPYC).", "HSE06 single point (134 atoms): 1,110 s on 16 vCPUs (AMD EPYC).", "run in the DFT code that needed more memory: 3,630 s on 16 vCPUs (AMD EPYC).", "ωB97M-V single point (134 atoms): 3,961 s on 32 vCPUs (Intel Xeon)."]}